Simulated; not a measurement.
{"formula": "Cu3Al", "space_group": "Pmmn", "property": "phonon-limited electrical resistivity", "method": {"name": "Harmonic phonons and their coupling to the electrons by linear response in r²SCAN, without spin–orbit coupling, and then the Boltzmann equation, whose result our own script scales to the converged plasma energy", "program": "dft", "known_error": "In our tests it gave 0.35 to 1.6 times the measured resistivities of 37 compounds, and typically 0.85 times."}, "notes": ["The mesh of phonons stands for a supercell 13 Å wide. The electrons' smearing of 0.4 eV, with which the phonons were calculated, can hide a weak charge-density wave.", "The resistivity that is given without an axis is the inverse of the conductivity's mean over directions, the mean free path is a mean too, and the plasma energy a root mean square.", "In our tests on 20 superconductors, λ in r²SCAN was typically 1.5 times the value inferred from experiment."], "caution": "Some of these results are doubtful; see the notes after them.", "values": {"resistivity_300K_microohm_cm": 4.4, "resistivity_by_axis_300K_microohm_cm": {"a": 3.5, "b": 5.0, "c": 5.2}, "resistivity_rise_300K_percent_per_K": 0.37, "resistivity_77K_microohm_cm": 0.62, "resistivity_of_8nm_wire_along_best_of_three_axes_300K_microohm_cm": 13, "current_weighted_mean_free_path_300K_nm": 19, "drude_lifetime_300K_fs": 16, "electronic_thermal_conductivity_by_wiedemann_franz_300K_W_per_m_K": 170, "plasma_energy_eV": 8.2, "plasma_energy_by_axis_eV": {"a": 9.1, "b": 7.8, "c": 7.8}, "root_mean_square_fermi_speed_1e6_m_per_s": 1.01, "states_of_both_spins_at_fermi_level_per_eV_per_atom": 0.31, "electron_phonon_coupling_lambda": 0.28, "transport_electron_phonon_coupling": 0.27, "phonon_energy_below_which_half_of_the_transport_coupling_lies_meV": 18, "phonon_energy_below_which_half_of_the_resistivity_at_77K_lies_meV": 16}, "structure": {"origin_choice": 2, "cell": {"a": 4.189, "b": 5.119, "c": 4.492}, "sites": [["Cu", "2a", 0.25, 0.25, 0.1661], ["Cu", "4e", 0.25, 0.0009, 0.6627], ["Al", "2b", 0.25, 0.75, 0.1632]], "relaxed_in": "r²SCAN", "starting_structure": "a calculated one from the Materials Project"}, "ground_state": {"method": "r²SCAN", "program": "dft", "energy_above_hull_meV_per_atom": 0, "magnetic_order": "none"}, "notes_on_the_results": {"notes": ["The values aren't for the structure given, but for the one to which it relaxes again in r²SCAN, where its volume is the same and its cell's proportions change by 2%.", "In μΩ cm, the resistivity is 1207 times the transport coupling, λ_tr, over the square of the plasma energy in eV, times 0.94 for how fully 300 K excites the phonons, and times 0.97 for the rest: the current favours the states that scatter least, and the bands change within kT of the Fermi level. The rise with temperature and the value at 77 K are by Ziman's formula, which at 77 K lay 10 to 80% above the full Boltzmann equation in our tests.", "The wire is a square one along a, the best of three directions at right angles, whose walls scatter every electron diffusely. Wires in other directions may differ: in our two tests on cubic metals, they gave up to 7% more in NiAl, and about twice as much in ReO₃.", "The mean free path isn't scaled to the converged plasma energy, and its convergence with the mesh for the Fermi surface wasn't checked. With an eighth of the points on the mesh for the Fermi surface, the resistivity comes out 2% lower, and changes by up to 4% along single directions, and the wire's differs by 6%. The full mesh's density of states is within 3% of the converged one. The phonons' own mesh wasn't refined. The phonons were calculated directly at none of the wavevectors that would double the primitive cell, so an instability there could be missed."]}, "run_times": {"this_property": ["r²SCAN single point, 2 runs (8 atoms): 8 s (96 k-points) and 18 s (896 k-points) on 4 vCPUs.", "r²SCAN relaxation (8 atoms, 420 k-points, 7 steps): 8 s on 16 vCPUs (AMD EPYC).", "r²SCAN DFPT electron–phonon coupling with its ground state, Boltzmann resistivity and Eliashberg equations (8 atoms, 9×9×9 k-mesh, 3×3×3 q-mesh, 20×20×20 fine k- and q-mesh): 4.1 h on 60 vCPUs (Intel Xeon).", "Together these used 246 vCPU-hours."]}}